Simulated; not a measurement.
{"formula": "ScZrAuIn", "space_group": "P4mm", "property": "electric field gradients and quadrupole couplings", "method": {"name": "r²SCAN", "program": "dft", "known_error": "These runs use's own PAW data, which differ from the ground state's."}, "notes": ["The gradients are for atoms at rest. Vzz is the tensor's principal value of largest size. A coupling is the size of eQVzz/h, for the isotope's tabulated quadrupole moment Q (Stone, IAEA, INDC(NDS)-0833, 2021).", "Spin–orbit coupling is left out, which can move the gradients at and beside Au and In. In our tests it moved some heavy elements' by next to nothing, and Bi's in Bi₂Se₃ by over half."], "caution": "Some of these results are doubtful; see the notes after them.", "values": {"sites": {"Sc": {"Vzz_1e21_V_per_m2": -0.25, "asymmetry": 0.0, "isotope": "45Sc", "quadrupole_coupling_size_MHz": 1.31, "highest_NQR_line_MHz": 0.281}, "Zr": {"Vzz_1e21_V_per_m2": 4.15, "asymmetry": 0.0, "isotope": "91Zr", "quadrupole_coupling_size_MHz": 17.7, "highest_NQR_line_MHz": 5.3}, "Au": {"Vzz_1e21_V_per_m2": -17.9, "asymmetry": 0.0, "Vzz_axis": "along c", "isotope": "197Au", "quadrupole_coupling_size_MHz": 237, "highest_NQR_line_MHz": 118}, "In": {"Vzz_1e21_V_per_m2": -12.7, "asymmetry": 0.0, "isotope": "115In", "quadrupole_coupling_size_MHz": 236, "highest_NQR_line_MHz": 39.4}}}, "structure": {"cell": {"a": 3.186, "c": 8.181}, "sites": [["Sc", "1a", 0, 0, 0], ["Zr", "1a", 0, 0, 0.4648], ["Au", "1b", 0.5, 0.5, 0.2238], ["In", "1b", 0.5, 0.5, 0.7306]], "relaxed_in": "r²SCAN", "starting_structure": "a calculated one from the Alexandria database"}, "ground_state": {"method": "r²SCAN", "program": "dft", "energy_above_hull_meV_per_atom": 71, "magnetic_order": "none"}, "notes_on_the_results": {"notes": ["By Löwdin's projections in the DFT code, Au's d orbitals hold 9.56 electrons, and dxy + dx²−y² − (dxz + dyz)/2 − dz² is +0.03, with z along the axis of Vzz. These counts move charge from anions to cations, so they compare only between sites with like neighbours, and to about 0.03 electron. A positive imbalance makes Vzz more positive, but uneven p orbitals, which aren't counted, often outweigh it.", "The gradient at Au is less sure than the known error says. Those of linear gold(I) were 11 to 38% too small, and those of square-planar gold(III) up to 1.9 mm/s off, most of all where the measured one is near zero.", "At Sc, Zr and In, a coarser mesh of k-points may change the gradient by up to a quarter, or by 0.04 × 10²¹ V/m² where it is small."]}, "run_times": {"this_property": ["r²SCAN single point with electric field gradients (4 atoms, 12,168 k-points): 60 s on 4 vCPUs (Intel Xeon).", "r²SCAN single point with electric field gradients on a coarser k-mesh as a check (4 atoms, 4,536 k-points): 78 s on 4 vCPUs (Intel Xeon).", "r²SCAN single point (4 atoms, 2,560 k-points): 31 s on 4 vCPUs (Intel Xeon).", "Together these used 11 vCPU-minutes."]}}